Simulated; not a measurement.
{"formula": "Bi2Te2S", "space_group": "P2_1/m", "property": "Seebeck coefficient against doping and temperature", "of": {"carriers": "electrons"}, "method": {"name": "Boltzmann equation at a constant relaxation time, on r²SCAN's bands with spin–orbit coupling and without rVV10", "program": "The DFT code and BoltzTraP2 26.3.1", "known_error": "In our tests on six undoped semimetals at 300 K, it had the wrong sign in four, and missed the measured coefficients by 9 to 177 μV/K. In later tests with the DFT code on ScAs and WSi₂, whose bands overlap by over 1 eV, it had the right signs, and missed their small coefficients by up to 7 μV/K. In our tests on 18 doped crystals with gaps under 1 eV in r²SCAN, it missed 76 measured coefficients by 24 μV/K in the median, and nine in ten by under 100. Our checks add no k-points between the lines that a note describes, so a value can occasionally be off by several times what they show, above all where many bands cross near an edge, as in a supercell."}, "notes": ["The undoped values hang on the gap, and the coefficient above all on the assumption that electrons and holes have the same relaxation time.", "Each mass is that of one parabolic band with as many electrons and the same conductivity or Seebeck coefficient. Those are of the electrons alone, and count the undoped crystal's own among them.", "While one sign of carrier conducts, the coefficient depends on how the relaxation time changes with energy, and not on its length. The second set of values has scattering in proportion to the density of states, which in doped crystals missed measurements by more, nearly always falling short, and sometimes had the wrong sign.", "Doping only moves the Fermi level in the static crystal's bands, which is crude at 10²¹ per cm³. Phonon drag and polarons are left out, and whether the crystal can be so doped or so heated isn't calculated.", "The remaining notes are on the crystal's structure and ground state.", "The ground state's two gaps alone don't show whether spin–orbit coupling has inverted the bands.", "Without spin–orbit coupling, the gap in r²SCAN+rVV10 of a compound of Pb, Bi or Po can be far wider than the real one, as it is in PbTe and Bi₂Te₃.", "With spin–orbit coupling a gap in r²SCAN+rVV10 is usually too narrow, unless the bands are inverted, so it needn't be nearer the real one than the gap without."], "caution": "Some of these results are doubtful; see the notes after them.", "values": {"net_doping_per_cm3": [1e+18, 1e+19, 1e+20, 1e+21], "seebeck_coefficient_microvolt_per_K": {"300 K": [-184, -182, -109, -24], "600 K": [-164, -174, -177, -50], "900 K": [-151, -154, -168, -71]}, "seebeck_coefficient_with_scattering_by_density_of_states_microvolt_per_K": {"300 K": [-192, -126, -6, -36], "600 K": [-126, -119, -64, -60], "900 K": [-117, -116, -100, -64]}, "seebeck_coefficient_by_axis_microvolt_per_K": {"best conducting": {"300 K": [-237, -192, -118, -25], "600 K": [-227, -227, -191, -52], "900 K": [-207, -207, -196, -72]}, "second": {"300 K": [-55, -145, -74, -23], "600 K": [36, 8, -109, -46], "900 K": [55, 47, -27, -71]}, "third": {"300 K": [-33, -155, -72, 17], "600 K": [9, -15, -101, 6], "900 K": [44, 37, -20, -24]}}, "conductivity_over_relaxation_time_1e18_per_ohm_m_s": {"300 K": [0.79, 1.8, 13, 83], "600 K": [4.8, 5.3, 13, 79], "900 K": [12, 12, 17, 74]}, "conductivity_over_relaxation_time_by_axis_1e18_per_ohm_m_s": {"best conducting": {"300 K": [1.7, 4.1, 31, 230], "600 K": [11, 12, 32, 210], "900 K": [28, 29, 42, 200]}, "second": {"300 K": [0.4, 0.75, 4.1, 16], "600 K": [2.2, 2.3, 3.6, 15], "900 K": [5.0, 4.9, 5.2, 15]}, "third": {"300 K": [0.26, 0.47, 3.0, 7.4], "600 K": [1.4, 1.5, 2.5, 6.4], "900 K": [2.9, 2.9, 3.1, 5.9]}}, "undoped_seebeck_coefficient_microvolt_per_K": {"300 K": -174, "600 K": -162, "900 K": -150}, "undoped_seebeck_coefficient_with_scattering_by_density_of_states_microvolt_per_K": {"300 K": -200, "600 K": -126, "900 K": -118}, "undoped_seebeck_coefficient_by_axis_microvolt_per_K": {"best conducting": {"300 K": -239, "600 K": -227, "900 K": -207}, "second": {"300 K": -26, "600 K": 39, "900 K": 56}, "third": {"300 K": 1, "600 K": 12, "900 K": 45}}, "undoped_conductivity_over_relaxation_time_1e18_per_ohm_m_s": {"300 K": 0.72, "600 K": 4.8, "900 K": 12}, "undoped_conductivity_over_relaxation_time_by_axis_1e18_per_ohm_m_s": {"best conducting": {"300 K": 1.5, "600 K": 11, "900 K": 28}, "second": {"300 K": 0.38, "600 K": 2.2, "900 K": 5.0}, "third": {"300 K": 0.25, "600 K": 1.4, "900 K": 2.9}}, "undoped_carriers_of_each_sign_per_cm3": {"300 K": 3.9e+18, "600 K": 3.3e+19, "900 K": 9.8e+19}, "fermi_level_above_the_conduction_band_bottom_eV": {"300 K": [-0.01, 0.03, 0.14, 0.34], "600 K": [0.02, 0.03, 0.1, 0.34], "900 K": [0.04, 0.05, 0.09, 0.33]}, "conductivity_mass_in_electron_masses": {"300 K": [0.17, 0.18, 0.22, 0.34], "600 K": [0.22, 0.22, 0.24, 0.36], "900 K": [0.27, 0.27, 0.28, 0.38]}, "seebeck_mass_in_electron_masses": {"300 K": [0.43, 0.44, 0.87, 0.79], "600 K": [0.79, 0.8, 0.95, 0.84], "900 K": [0.95, 0.95, 0.97, 0.82]}, "highest_power_factor_over_relaxation_time_1e10_W_per_m_K2_s": {"300 K": 24, "600 K": 50, "900 K": 65}, "doping_at_that_power_factor_per_cm3": {"300 K": 3e+20, "600 K": 3e+20, "900 K": 4e+20}, "seebeck_coefficient_at_that_power_factor_microvolt_per_K": {"300 K": -88, "600 K": -130, "900 K": -138}, "with_a_coefficient_of_at_least_100_microvolt_per_K": {"highest_power_factor_over_relaxation_time_1e10_W_per_m_K2_s": {"300 K": 21}, "doping_at_that_power_factor_per_cm3": {"300 K": 2e+20}, "seebeck_coefficient_at_that_power_factor_microvolt_per_K": {"300 K": -101}}, "gap_of_these_bands_eV": 0.09}, "structure": {"cell": {"a": 6.237, "b": 4.355, "c": 12.187, "beta": 101.94}, "sites": [["Bi", "2e", 0.0998, 0.25, 0.1448], ["Bi", "2e", 0.2817, 0.25, 0.5925], ["Te", "2e", 0.6317, 0.25, 0.2312], ["Te", "2e", 0.8039, 0.25, 0.6124], ["S", "2e", 0.7722, 0.25, 0.9571]], "relaxed_in": "r²SCAN+rVV10", "starting_structure": "a calculated one from the Alexandria database"}, "ground_state": {"method": "r²SCAN+rVV10", "program": "dft", "energy_above_hull_meV_per_atom": 95, "magnetic_order": "none"}, "notes_on_the_results": {"notes": ["The undoped crystal's own electrons and holes change the coefficient by 10 μV/K or more up to 10¹⁹ per cm³ at 300 K, up to 10²⁰ at 600 K and up to 10²⁰ at 900 K, and the second set's often at heavier doping and lower temperature too. Those values hang on the gap, and on giving electrons and holes the same relaxation time. r²SCAN usually makes a gap too narrow. HSE06 gives these bands a gap of 0.18 eV.", "The bands have a gap of 0.09 eV, against a gap of 0.42 eV without spin–orbit coupling. A narrow gap or an overlap can change much with the method, and these results with it.", "Within 0.3 eV of their bottom, the conduction bands have minima at a point near k = (0.4, 0, 0.25) (2 valleys) and at a point near k = (0.5, 0.46, 0) (2 valleys, 0.16 eV higher). Here k is in the reciprocal axes of the conventional cell. Valleys with a barrier of under 15 meV between them count as one. Where two bands cross, the interpolation can make the crossing look like a valley.", "The sums count the calculated bands' states within 1.2 eV of the band edges, with BoltzTraP2's limit on the Fermi function's argument (fd._FD_XMAX) set to 60. For the second set, our script finds the mean squared velocity at each energy in bins of 0.005 meV, on up to eight randomly shifted k-meshes.", "BoltzTraP2 interpolated the bands from 4,238 k-points that symmetry leaves distinct, and misses further points near the edges by about 1 meV. The crystal's lattice planes lie up to 11.9 Å apart, so each k-point near a band edge was put on a line of 16 across the zone, at right angles to those planes. As a check, the sums were repeated with lines of half as many, and with a Fourier series that is smoother from one line to the next, and on a coarser mesh of the interpolated bands, each time with other random shifts. That changes the given tables of Seebeck coefficients and conductivities by 4% or less, with a coefficient's size taken as at least 86 μV/K and at most 500.", "The values without an axis are for grains of all orientations side by side. In so low a symmetry the axes are the conductivity's principal ones, which are found anew at each doping and temperature. It can conduct under 5% as well along the third as it does at best, so the coefficient there is of little use, and a few carriers of the other sign can set it.", "The highest power factor is sought among the dopings of 10¹⁷ to 10²¹ per cm³ that give the coefficient the carriers' own sign, and leave the Fermi level within 0.5 eV of the gap. At 300 K its coefficient is under 100 μV/K in size, so the carriers' own conduction of heat would leave a poor thermoelectric.", "The remaining notes are on the crystal's structure and ground state.", "Started from a learned potential's guess instead, DFT relaxes the crystal into another form, with space group P2_1/m and 34.35 Å³ per atom, which is 41 meV per atom lower.", "The crystal lies 95 meV per atom above another structure of this formula, a measured one (COD 9012420) in space group R-3m."]}, "run_times": {"this_property": ["r²SCAN single point, 2 runs (10 atoms): 9 s (36 k-points) and 19 s (120 k-points) on 4 vCPUs (AMD EPYC).", "r²SCAN single point with band energies, 3 runs (10 atoms, 80 k-points): from 9 s (bands at 53 k-points) to 12 s (bands at 128 k-points) on 16 vCPUs (AMD EPYC), summing to 31 s.", "r²SCAN single point with band energies, 2 runs (10 atoms, 80 k-points, bands at 34 k-points): 17 s each on 4 vCPUs (AMD EPYC).", "r²SCAN+SOC single point with band energies, 4 runs (10 atoms, 60 k-points): from 30 s (bands at 39 k-points) to 2.6 min (bands at 269 k-points) on 16 vCPUs, summing to 5.4 min.", "r²SCAN+SOC single point with band energies, 15 runs (10 atoms, 60 k-points): from 76 s (bands at 235 k-points) to 3.9 min (bands at 234 k-points) on 16 vCPUs (Intel Xeon), summing to 34 min.", "BoltzTraP2, band interpolation and Boltzmann transport, 3 runs (10 atoms, 10 bands, 4,238 irreducible k-points): 2.9 to 4.3 min each on 16 vCPUs, summing to 11 min.", "BoltzTraP2, band interpolation and Boltzmann transport (10 atoms, 10 bands, 2,126 irreducible k-points): 75 s on 4 vCPUs (Intel Xeon).", "BoltzTraP2, band interpolation and search for valleys (10 atoms, 10 bands, 727 irreducible k-points): 17 s on 4 vCPUs (Intel Xeon).", "Together these used 14 vCPU-hours."]}}